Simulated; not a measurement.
{"material": "amorphous C₄₂N₂₈Si₂₅H₅ at 2.903 g/cm³", "nominal_atomic_percent": {"C": 42.0, "H": 5.0, "N": 28.0, "Si": 25.0}, "how_its_cells_were_made": "Learned potentials (NEPs) cooled 6 melts of about 104 atoms (starting temperature 4000 K) at 8.8 to 35 K/ps, at the stated density. Of several coolings of each, the amorphous one of lowest energy was annealed by the learned potential PET-MAD. The amorphous ones were 4 from NEP89. VASP, in r²SCAN+rVV10 without spin, then relaxed each glass's atoms at 0 K. Springs hindered gas molecules from forming while it was hot. The density is an input. So fast a quench leaves far more dangling bonds than a real film has, and the composition may really crystallise or unmix.", "caution": "Some of these results are doubtful; see the notes after them.", "cell": "Number 2 of 4. One cell's values scatter about the glass's.", "atoms_in_the_cell": {"C": 43, "H": 5, "N": 29, "Si": 26}, "structure": {"method": "A learned potential's quench, last relaxed in r²SCAN+rVV10 by our DFT code.", "cubic_cell_side_angstrom": 9.825, "positions_angstrom": {"C": [[9.05, 4.92, 0.44], [3.88, 6.27, 9.38], [8.65, 8.91, 3.72], [5.14, 5.41, 7.22], [6.3, 6.56, 5.22], [9.12, 7.09, 2.05], [6.12, 2.69, 2.71], [6.38, 6.09, 0.94], [0.01, 7.11, 9.45], [4.96, 9.74, 6.6], [9.56, 6.8, 4.47], [5.01, 5.79, 8.61], [8.92, 5.89, 9.33], [5.64, 0.31, 5.42], [3.62, 3.7, 6.15], [4.27, 2.72, 1.03], [7.59, 5.72, 7.21], [6.28, 5.66, 9.35], [0.16, 7.57, 0.95], [7.02, 5.13, 1.73], [6.06, 7.91, 5.72], [6.35, 5.7, 6.49], [7.07, 4.32, 9.27], [6.56, 6.37, 3.86], [7.62, 5.59, 8.64], [6.47, 1.54, 3.68], [6.74, 2.45, 5.94], [0.13, 6.31, 3.12], [5.73, 4.02, 3.35], [3.72, 3.41, 0.11], [6.04, 1.63, 5.06], [6.88, 5.03, 3.23], [4.92, 2.07, 1.96], [5.8, 8.63, 3.4], [8.85, 5.75, 6.68], [9.43, 8.26, 4.62], [6.09, 8.98, 4.78], [9.07, 5.83, 5.27], [8.12, 8.15, 2.57], [6.66, 7.58, 2.86], [5.49, 8.37, 6.88], [7.76, 4.2, 0.8], [6.14, 7.33, 1.45]], "H": [[8.47, 6.34, 1.64], [4.86, 4.44, 2.84], [7.95, 8.85, 1.74], [5.22, 7.82, 7.76], [5.44, 3.87, 4.39]], "N": [[7.32, 9.02, 8.76], [1.66, 6.36, 6.85], [8.8, 2.0, 2.76], [7.07, 1.54, 0.22], [2.7, 8.65, 7.79], [0.02, 0.18, 0.06], [2.42, 5.22, 4.31], [0.71, 2.69, 0.97], [9.73, 4.75, 3.06], [9.13, 1.06, 5.49], [4.02, 4.98, 6.37], [1.14, 0.26, 2.58], [3.83, 2.69, 7.07], [4.66, 0.67, 9.05], [2.02, 1.43, 8.68], [6.5, 2.21, 7.29], [3.38, 7.68, 5.16], [7.85, 3.28, 5.58], [1.93, 5.19, 1.43], [3.28, 7.22, 2.44], [2.7, 8.96, 0.54], [1.79, 2.37, 3.73], [3.67, 0.05, 3.56], [0.8, 3.58, 6.08], [9.11, 2.38, 8.14], [0.03, 8.79, 7.38], [5.43, 8.4, 0.82], [1.73, 4.27, 8.52], [1.86, 0.1, 5.5]], "Si": [[0.44, 1.75, 9.33], [0.21, 9.47, 5.84], [2.87, 6.17, 5.66], [2.75, 4.97, 9.8], [8.93, 8.98, 8.81], [2.79, 2.92, 8.46], [2.18, 0.68, 3.91], [3.03, 0.04, 8.98], [1.11, 9.17, 1.15], [2.06, 3.63, 4.87], [4.98, 1.44, 7.55], [8.22, 0.91, 3.97], [3.19, 9.06, 6.21], [6.18, 9.78, 9.69], [3.82, 7.64, 0.79], [7.57, 2.5, 1.58], [0.49, 4.33, 1.48], [0.64, 1.89, 2.46], [1.25, 7.67, 7.89], [4.0, 8.18, 3.64], [0.7, 4.95, 7.25], [5.16, 0.51, 2.86], [7.43, 2.59, 8.68], [2.04, 6.09, 2.85], [9.27, 2.53, 6.36], [8.4, 4.45, 4.24]]}}, "density": {"method": "It's an input.", "g_per_cm3": 2.9}, "pressure": {"method": "The static pressure at that density, in r²SCAN+rVV10 by our DFT code.", "known_error": "It was within 1.5 GPa of VASP's in 19 films. It depends on the quench, and isn't a prediction of a deposited film's stress.", "gpa": 4.4}, "thermal_conductivity": {"method": "Calculated by the harmonic theory of Allen and Feldman, in r²SCAN+rVV10 without spin, by our plane-wave PAW DFT code. That relaxed the cell's atoms again at its volume, to 0.003 eV/Å, and found its force constants by perturbation theory, at 500 eV and the k-point (¼, ¼, ¼). They were interpolated to 4×4×4 wavevectors. The long-ranged forces of the Born charges are left out in this cell, where the filled and empty levels at that k-point, which may be a defect's, lie within 0.5 eV, and the levels there are smeared by 0.05 eV. A mode's diffusivity sums its couplings to the others by the heat flux, and we gave that sum's delta function a Gaussian's standard deviation of 2.2 meV, which is four spacings of the lower half of the modes. The modes have Bose–Einstein statistics, and the structure is frozen at every temperature. Anharmonicity, the long free paths of sound waves, any electrons' heat and a film's interfaces are left out.", "known_error": "It failed its check, and can read far too low. For 17 films of silicon nitride, silicon and carbon at room temperature, it gave a median 0.7 of the measured value, and 0.4 to 1.0 for eight in ten. It told them apart no better than one constant does. Hydrogenated silicon came out at a third of the measured value, and a bulk diamond-like carbon at under a tenth. Three carbon films read 0.8 to 1.5 at room temperature, and 0.4 to 0.9 at 100 K.", "cautions": ["Some of these results are doubtful; see the notes after them."], "at_300_k_w_per_m_k": 1.41, "along_x_y_and_z_at_300_k_w_per_m_k": [1.25, 1.42, 1.55], "by_temperature_w_per_m_k": {"100 K": 0.474, "150 K": 0.802, "200 K": 1.06, "250 K": 1.26, "300 K": 1.41, "400 K": 1.6, "500 K": 1.72, "600 K": 1.79}, "notes_on_the_results": {"cautions": ["In this cell, halving or doubling the Gaussian changes the value at 100 K by 22%."]}}, "notes_on_the_results": {"caution": ["Some or all of this glass's cells have partly unmixed, into domains about as wide as a cell. So the values can depend on the cell's size, and needn't be a uniform glass's."], "remarks": ["2 of the 6 melts ended with crystallites or stacked layers, and are left out."]}, "run_times": ["r²SCAN+rVV10 relaxation, perturbation theory and Allen–Feldman sums in our DFT code (103 atoms): 353 s on 16 vCPUs (AMD EPYC)."]}